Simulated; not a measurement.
{"formula": "C2H6CdO6", "space_group": "P2_1/c", "property": "electric field gradients and quadrupole couplings", "method": {"name": "r²SCAN+rVV10", "program": "dft", "known_error": "In our tests on 74 crystals, 83 quadrupole couplings of various elements lay typically 10% from the measured ones, and within 25% four times in five, though small ones can be far off."}, "notes": ["The gradients are for atoms at rest. Vzz is the tensor's principal value of largest size. A coupling is the size of eQVzz/h, for the isotope's tabulated quadrupole moment Q (Stone, IAEA, INDC(NDS)-0833, 2021). A site's number counts its element's sites in the structure's order.", "Our tests had no ²H. Where water or a CH₃, NH₃ or NH₄ group turns, a measured coupling is an average, and can be far smaller.", "The remaining notes are on the crystal's structure and ground state.", "The gap in r²SCAN+rVV10 is typically 20 to 30% too narrow, by our tests."], "caution": "Some of these results are doubtful; see the notes after them.", "structure": {"cell": {"a": 8.921, "b": 7.208, "c": 9.662, "beta": 97.39}, "sites": [["Cd", "2a", 0, 0, 0], ["Cd", "2d", 0.5, 0, 0.5], ["H", "4e", 0.0493, 0.1508, 0.2792], ["H", "4e", 0.1679, 0.0402, 0.6253], ["H", "4e", 0.2095, 0.1002, 0.2335], ["H", "4e", 0.2606, 0.6323, 0.4482], ["H", "4e", 0.3, 0.0783, 0.9763], ["H", "4e", 0.4157, 0.7655, 0.7539], ["C", "4e", 0.1647, 0.5977, 0.076], ["C", "4e", 0.4744, 0.1774, 0.2012], ["O", "4e", 0.0545, 0.7012, 0.0909], ["O", "4e", 0.1061, 0.1378, 0.1987], ["O", "4e", 0.2309, 0.5051, 0.4182], ["O", "4e", 0.2716, 0.6425, 0.0085], ["O", "4e", 0.4069, 0.0702, 0.275], ["O", "4e", 0.4228, 0.2242, 0.0786]], "relaxed_in": "r²SCAN+rVV10", "starting_structure": "a calculated one from the Materials Project"}, "values": {"sites": {"Cd1": {"Vzz_1e21_V_per_m2": 5.1, "asymmetry": 0.52}, "Cd2": {"Vzz_1e21_V_per_m2": -1.97, "asymmetry": 0.42}, "H1": {"Vzz_1e21_V_per_m2": 3.15, "asymmetry": 0.13, "isotope": "2H", "quadrupole_coupling_size_MHz": 0.218, "highest_NQR_line_MHz": 0.17}, "H2": {"Vzz_1e21_V_per_m2": 2.44, "asymmetry": 0.06, "isotope": "2H", "quadrupole_coupling_size_MHz": 0.169, "highest_NQR_line_MHz": 0.129}, "H3": {"Vzz_1e21_V_per_m2": 3.48, "asymmetry": 0.13, "isotope": "2H", "quadrupole_coupling_size_MHz": 0.241, "highest_NQR_line_MHz": 0.188}, "H4": {"Vzz_1e21_V_per_m2": 3.12, "asymmetry": 0.1, "isotope": "2H", "quadrupole_coupling_size_MHz": 0.216, "highest_NQR_line_MHz": 0.167}, "H5": {"Vzz_1e21_V_per_m2": 3.29, "asymmetry": 0.1, "isotope": "2H", "quadrupole_coupling_size_MHz": 0.227, "highest_NQR_line_MHz": 0.176}, "H6": {"Vzz_1e21_V_per_m2": 2.52, "asymmetry": 0.06, "isotope": "2H", "quadrupole_coupling_size_MHz": 0.174, "highest_NQR_line_MHz": 0.133}, "C1": {"Vzz_1e21_V_per_m2": 4.43, "asymmetry": 0.57}, "C2": {"Vzz_1e21_V_per_m2": 4.37, "asymmetry": 0.5}, "O1": {"Vzz_1e21_V_per_m2": -11.0, "asymmetry": 0.69, "Vzz_axis": "at 88° to its shortest bond (to C)", "isotope": "17O", "quadrupole_coupling_size_MHz": 6.8, "highest_NQR_line_MHz": 1.89}, "O2": {"Vzz_1e21_V_per_m2": -13.1, "asymmetry": 0.71, "Vzz_axis": "at 85° to the line to its nearest atom, an H", "isotope": "17O", "quadrupole_coupling_size_MHz": 8.13, "highest_NQR_line_MHz": 2.26}, "O3": {"Vzz_1e21_V_per_m2": -10.9, "asymmetry": 0.94, "Vzz_axis": "at 82° to the line to its nearest atom, an H", "isotope": "17O", "quadrupole_coupling_size_MHz": 6.75, "highest_NQR_line_MHz": 1.8}, "O4": {"Vzz_1e21_V_per_m2": -10.8, "asymmetry": 0.78, "Vzz_axis": "at 87° to its shortest bond (to C)", "isotope": "17O", "quadrupole_coupling_size_MHz": 6.7, "highest_NQR_line_MHz": 1.84}, "O5": {"Vzz_1e21_V_per_m2": -10.9, "asymmetry": 0.66, "Vzz_axis": "at 86° to its shortest bond (to C)", "isotope": "17O", "quadrupole_coupling_size_MHz": 6.75, "highest_NQR_line_MHz": 1.89}, "O6": {"Vzz_1e21_V_per_m2": -11.5, "asymmetry": 0.63, "Vzz_axis": "at 87° to its shortest bond (to C)", "isotope": "17O", "quadrupole_coupling_size_MHz": 7.1, "highest_NQR_line_MHz": 2.0}}}, "ground_state": {"method": "r²SCAN+rVV10", "program": "dft", "energy_above_hull_meV_per_atom": 91, "magnetic_order": "none"}, "notes_on_the_results": {"notes": ["By Löwdin's projections, O1's p orbital along the axis of Vzz holds 1.81 electrons, and the two across it 1.53 each on average; O2's p orbital along the axis of Vzz holds 1.95 electrons, and the two across it 1.60 each on average; O6's p orbital along the axis of Vzz holds 1.81 electrons, and the two across it 1.53 each on average. These counts move charge from anions to cations, so they compare only between sites with like neighbours, and to about 0.03 electron. In our tests such counts followed large changes of a gradient, but not always those of about 10%.", "Where the asymmetry is near 1, Vzz's sign and axis say little."]}, "run_times": {"this_property": ["r²SCAN+rVV10 single point with electric field gradients (60 atoms, 75 k-points): 23 s on 16 vCPUs (AMD EPYC).", "r²SCAN+rVV10 single point (60 atoms, 75 k-points): 36 s on 16 vCPUs (AMD EPYC).", "Together these used 16 vCPU-minutes."]}}